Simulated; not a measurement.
{"formula": "Hf6Rh7Al16", "space_group": "Fm-3m", "property": "optical response and colour of a metal", "method": {"name": "r²SCAN", "program": "dft", "known_error": "In our tests on 21 metals, its reflectance near 633 nm missed the measured one by 4 percentage points in the median, but by 19 to 28 in copper, TiN and AuAl₂, and in an earlier test by 38 in VN."}, "notes": ["The spectrum is that of independent particles, without local fields or spin–orbit coupling. The free electrons' damping isn't calculated, but taken as 0.1 eV. The transitions between bands are smeared by 0.1 eV, and their lifetimes, which would smooth peaks and dips, are left out.", "A reflectance is a flat surface's at normal incidence, and the colour is that of its mirror reflection in daylight. They and ε are means over polarisations. The film is free-standing and has that mean ε, and the sunlight is AM1.5G. The sphere is far smaller than the wavelength, and a value for a range is a mean over photon energy. The dip is the lowest clear local minimum from 390 to 750 nm, and its place is only rough.", "The lowest plasmon is taken as the first energy at which ε₁ rises through zero with an ε₂ under 2, or under 5 if that zero is sharp. The strongest peak of energy loss can lie far higher. Over 8 eV ε₁ often grazes zero, so the plasmon can be many eV wide, and another zero could have counted. Its energy hasn't been tested against measurement."], "values": {"unscreened_plasma_energy_of_free_electrons_eV": 2.47, "lowest_plasmon_eV": 18.74, "interband_onset_eV": null, "reflectance_percent": {"450 nm": 53, "550 nm": 49, "633 nm": 44, "650 nm": 44}, "permittivity_at_633_nm": {"ε1": 8.1, "ε2": 15}, "dip_in_reflectance": {"wavelength_nm": 700, "reflectance_percent": 42}, "interband_ε2": {"0.5 eV": 80, "0.75 eV": 44, "1 eV": 29, "1.25 eV": 18, "1.5 eV": 18, "2 eV": 15, "3 eV": 14, "5 eV": 9.8}, "colour_CIELAB": {"L*": 75, "a*": -5, "b*": -5, "C*": 7}, "sunlight_absorbed_by_an_opaque_piece_percent": 47, "daylight_through_a_10_nm_film_percent": 23, "absorption_of_a_small_sphere_in_water_um2_per_um3": {"400 to 700 nm": 13, "700 to 1350 nm": 7.1}, "mean_interband_ε2_from_800_to_2500_nm": 34}, "structure": {"cell": {"a": 12.216}, "sites": [["Hf", "24e", 0.3137, 0, 0], ["Rh", "4a", 0, 0, 0], ["Rh", "24d", 0, 0.25, 0.25], ["Al", "32f", 0.1195, 0.1195, 0.1195], ["Al", "32f", 0.3369, 0.3369, 0.3369]], "relaxed_in": "r²SCAN", "starting_structure": "a calculated one from the Materials Project"}, "ground_state": {"method": "r²SCAN", "program": "dft", "energy_above_hull_meV_per_atom": 0, "magnetic_order": "none"}, "notes_on_the_results": {"notes": ["The DFT code found the electrons' ground state again for the spectrum, with its own PAW datasets, at the structure that an earlier build had relaxed. The spectrum's ε₁ includes, at each photon energy, the part from the empty bands above those that are summed, and from the atoms' cores where their datasets allow that.", "The mean ε₁ first rises through zero at 1.29 eV, but with an ε₂ of 18 that is too damped to count as a plasmon. The lowest zero that is sharp, or has little loss, is the plasmon at 18.74 eV.", "Up to 8 eV, the mean ε₂ of the transitions between bands has local peaks of 24 at 2.4 eV and 10 at 4.4 eV. It is already over 1 at 0.3 eV, the lowest energy that is looked at, so no onset is given. A clear window, in which it stays under 1 just above the plasmon, is looked for only where the plasmon lies under 5 eV.", "Between 0.5 and 5 eV, a small sphere of it in water absorbs with its most prominent peak at 3.68 eV, where its cross-section for each volume is 41 μm² per μm³ and ε is −0.33 + 8.3i. The sphere's plasmon needs ε₁ near −3.5 and a small ε₂."]}, "run_times": {"this_property": ["r²SCAN single point with independent-particle optics (29 atoms, 5×5×5 k-mesh, 202 empty bands, k·p interpolation between the k-points): 59 s on 16 vCPUs (Intel Xeon)."]}}